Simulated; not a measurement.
{"formula": "SrMgNiH4", "space_group": "P2_13", "property": "band gap", "method": {"name": "HSE06, without phonons or spin–orbit coupling, but for the values that name the coupling", "program": "dft", "known_error": "In our tests on eight compounds of Cr, Fe, Co or Ni without moments, HSE06's gap was always wider than the measured one, by 0.5 to 2.3 eV, about as much as it lay above plain r²SCAN's."}, "notes": ["HSE06's band edges were sought on its k-mesh, at points where the ground state's bands lie at or near their edges, and where its own levels pointed to a narrower gap. So a place that symmetry doesn't fix is usually taken from those bands, and is only rough.", "Coordinates of k are in the reciprocal axes of the conventional cell."], "values": {"band_gap_eV": 2.8, "gap_type": "indirect", "valence_top_at": "M", "conduction_bottom_at": "X", "least_direct_gap_eV": 2.91, "least_direct_gap_at": "near k = (0.35, 0.25, 0)", "band_gap_with_spin_orbit_eV": 2.79}, "structure": {"cell": {"a": 6.873}, "sites": [["Sr", "4a", 0.337, 0.337, 0.337], ["Mg", "4a", 0.652, 0.652, 0.652], ["Ni", "4a", 0.0612, 0.0612, 0.0612], ["H", "4a", 0.9279, 0.9279, 0.9279], ["H", "12b", 0.0398, 0.5816, 0.2337]], "relaxed_in": "r²SCAN", "starting_structure": "a measured one, of the deuterated compound, from the Crystallography Open Database"}, "ground_state": {"method": "r²SCAN", "program": "dft", "energy_above_hull_meV_per_atom": 0, "band_gap_eV": 2.11, "magnetic_order": "none"}, "notes_on_the_results": {"notes": ["The gap with spin–orbit coupling is HSE06's, less the 0.01 eV that the coupling takes from the gap in r²SCAN on this structure."]}, "run_times": {"this_property": ["HSE06 single point with band energies (28 atoms, 32 k-points, bands at 1 k-point): 37 s on 16 vCPUs (AMD EPYC).", "r²SCAN+SOC single point with band energies (28 atoms, 32 k-points, with a search for the band edges over many further k-points): 46 s on 16 vCPUs (AMD EPYC).", "Together these used 22 vCPU-minutes.", "Of these, the runs added for a study of the band edges with spin–orbit coupling (methods run: r²SCAN+SOC) used 12 vCPU-minutes.", "A calculation may also rest on runs that weren't added for it."]}}